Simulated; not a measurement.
{"formula": "TaRu3", "space_group": "Pm-3m", "property": "phonon-limited electrical resistivity", "method": {"name": "Harmonic phonons and their coupling to the electrons by linear response in r²SCAN, without spin–orbit coupling, and then the Boltzmann equation, whose result our own script scales to the converged plasma energy", "program": "dft", "known_error": "In our tests it gave 0.35 to 1.6 times the measured resistivities of 37 compounds, and typically 0.85 times."}, "notes": ["Its metals are perfectly ordered here, and a real alloy of them may not be. The resistivity is the ordered model's. Scattering by disorder is left out, and can far outweigh the phonons', so the disordered alloy's may be many times higher.", "The mesh of phonons stands for a supercell 12 Å wide. The electrons' smearing of 0.4 eV, with which the phonons were calculated, can hide a weak charge-density wave. For the sums over the Fermi surface, the phonons and their coupling were interpolated onto a much denser mesh.", "The wire is a square one along an edge of the cubic cell, whose walls scatter every electron diffusely. Wires in other directions may differ: in our two tests on cubic metals, they gave up to 7% more in NiAl, and about twice as much in ReO₃.", "Spin–orbit coupling is left out, which may matter with Ta.", "In our tests on 20 superconductors, λ in r²SCAN was typically 1.5 times the value inferred from experiment."], "caution": "Some of these results are doubtful; see the notes after them.", "structure": {"cell": {"a": 3.872}, "sites": [["Ta", "1a", 0, 0, 0], ["Ru", "3c", 0, 0.5, 0.5]], "relaxed_in": "r²SCAN", "starting_structure": "a calculated one from the Materials Project"}, "values": {"resistivity_300K_microohm_cm": 13, "resistivity_rise_300K_percent_per_K": 0.36, "resistivity_77K_microohm_cm": 2.0, "resistivity_of_8nm_wire_along_best_of_three_axes_300K_microohm_cm": 19, "current_weighted_mean_free_path_300K_nm": 5.0, "drude_lifetime_300K_fs": 6.0, "electronic_thermal_conductivity_by_wiedemann_franz_300K_W_per_m_K": 57, "plasma_energy_eV": 8.0, "root_mean_square_fermi_speed_1e6_m_per_s": 0.61, "states_of_both_spins_at_fermi_level_per_eV_per_atom": 0.97, "electron_phonon_coupling_lambda": 0.76, "transport_electron_phonon_coupling": 0.75, "phonon_energy_below_which_half_of_the_transport_coupling_lies_meV": 17, "phonon_energy_below_which_half_of_the_resistivity_at_77K_lies_meV": 15}, "ground_state": {"method": "r²SCAN", "program": "dft", "energy_above_hull_meV_per_atom": 65, "magnetic_order": "none"}, "notes_on_the_results": {"notes": ["The density of states is averaged over much less than 0.1 eV, and a mean over that range differs from it.", "In μΩ cm, the resistivity is 1207 times the transport coupling, λ_tr, over the square of the plasma energy in eV, times 0.96 for how fully 300 K excites the phonons, and times 0.94 for the rest: the current favours the states that scatter least, and the bands change within kT of the Fermi level. The rise with temperature and the value at 77 K are by Ziman's formula, which at 77 K lay 10 to 80% above the full Boltzmann equation in our tests.", "The mean free path isn't scaled to the converged plasma energy, and its convergence with the mesh for the Fermi surface wasn't checked. With an eighth of the points on the mesh for the Fermi surface, the resistivity comes out 1% lower, and the wire's differs by 3%. The full mesh's density of states is within 3% of the converged one. The phonons' own mesh wasn't refined. The phonons were calculated directly at none of the wavevectors that would double the primitive cell, so an instability there could be missed."]}, "run_times": {"this_property": ["r²SCAN single point (4 atoms, 256 k-points): 6 s on 4 vCPUs (AMD EPYC).", "r²SCAN relaxation, 2 runs (4 atoms): 7 s (686 k-points, 4 steps) and 10 s (3,456 k-points, 2 steps) on 4 vCPUs (AMD EPYC).", "r²SCAN DFPT electron–phonon coupling with its ground state, Boltzmann resistivity and Eliashberg equations (4 atoms, 9×9×9 k-mesh, 3×3×3 q-mesh, 26×26×26 fine k- and q-mesh): 16 min on 16 vCPUs (AMD EPYC).", "Together these used 4.2 vCPU-hours."]}}